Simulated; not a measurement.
{"formula": "Mo4SnGeC2", "space_group": "P-6m2", "property": "electric field gradients and quadrupole couplings", "method": {"name": "r²SCAN", "program": "dft", "known_error": "In our tests on 74 crystals, 83 quadrupole couplings of various elements lay typically 10% from the measured ones, and within 25% four times in five, though small ones can be far off."}, "notes": ["The gradients are for atoms at rest. Vzz is the tensor's principal value of largest size. A coupling is the size of eQVzz/h, for the isotope's tabulated quadrupole moment Q (Stone, IAEA, INDC(NDS)-0833, 2021). A site's number counts its element's sites in the structure's order.", "Spin–orbit coupling is left out, which can move the gradients at and beside Sn. In our tests it moved some heavy elements' by next to nothing, and Bi's in Bi₂Se₃ by over half.", "The remaining notes are on the crystal's structure and ground state.", "r²SCAN puts grey tin, the reference for Sn, about 0.1 eV per atom too far below white tin, the metal (against the real difference in Mehl et al., arXiv:2010.07168). So a metal's formation energy can be about 0.1 eV too high for each Sn atom, as our fit to measured intermetallics also finds, with a wide scatter. That changes its energy above the hull only where elemental Sn is a competing phase."], "values": {"sites": {"Mo1": {"Vzz_1e21_V_per_m2": -0.06, "asymmetry": 0.0, "isotope": "95Mo", "quadrupole_coupling_size_MHz": 0.03, "highest_NQR_line_MHz": 0.009}, "Mo2": {"Vzz_1e21_V_per_m2": -1.36, "asymmetry": 0.0, "isotope": "95Mo", "quadrupole_coupling_size_MHz": 0.723, "highest_NQR_line_MHz": 0.217}, "Sn": {"Vzz_1e21_V_per_m2": -27.3, "asymmetry": 0.0}, "Ge": {"Vzz_1e21_V_per_m2": -13.2, "asymmetry": 0.0, "Vzz_axis": "along c", "isotope": "73Ge", "quadrupole_coupling_size_MHz": 62.6, "highest_NQR_line_MHz": 10.4}, "C": {"Vzz_1e21_V_per_m2": 0.39, "asymmetry": 0.0}}}, "structure": {"cell": {"a": 3.18, "c": 12.808}, "sites": [["Mo", "2g", 0, 0, 0.3511], ["Mo", "2h", "1/3", "2/3", 0.1807], ["Sn", "1a", 0, 0, 0], ["Ge", "1d", "1/3", "2/3", 0.5], ["C", "2i", "2/3", "1/3", 0.2608]], "relaxed_in": "r²SCAN", "starting_structure": "a calculated one from the Open Quantum Materials Database"}, "ground_state": {"method": "r²SCAN", "program": "dft", "energy_above_hull_meV_per_atom": 117, "magnetic_order": "none"}, "notes_on_the_results": {"notes": ["By Löwdin's projections, Ge's p orbital along the axis of Vzz holds 1.11 electrons, and the two across it 0.86 each on average. These counts move charge from anions to cations, so they compare only between sites with like neighbours, and to about 0.03 electron. In our tests such counts followed large changes of a gradient, but not always those of about 10%.", "At Mo1, Mo2, Sn and C, a coarser mesh of k-points may change the gradient by up to a quarter, or by 0.04 × 10²¹ V/m² where it is small."]}, "run_times": {"this_property": ["r²SCAN single point with electric field gradients (8 atoms, 4,732 k-points): 18 s on 16 vCPUs (AMD EPYC).", "r²SCAN single point with electric field gradients (8 atoms, 2,000 k-points): 28 s on 4 vCPUs (Intel Xeon).", "r²SCAN single point (8 atoms, 1,024 k-points): 21 s on 4 vCPUs (AMD EPYC).", "Together these used 8.1 vCPU-minutes."]}}